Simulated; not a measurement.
{"material": "amorphous SiO₂/largely crystalline HfO₂ with an oxide layer of 75% La and 25% B", "family": "dipole layers between amorphous silica and largely crystalline hafnia", "design": {"dopant": "B", "codopant": "La", "share": 75}, "added_cations_1e14_per_cm2": {"B": 1.81, "La": 5.44}, "method": "Learned potentials made this structure. NEP89 quenched the two films, and PET-MAD relaxed them, and then, with every mass set to 25 u, melted the middle of the stack at 5000 K, held it at 3200 K for 4.5 ps, cooled it to 1400 K in 9 ps and then to 100 K, and relaxed it. r²SCAN at 500 eV (PAW, Γ point, dipole correction) then relaxed it for up to 12 steps, towards 0.12 eV/Å. Atoms tagged 0 stayed where the potentials put them, and those tagged 2 moved as one body. The undoped stacks' and crystalline oxides' values were calculated beforehand in the DFT code, with the same PAW files. A threshold shift is the vacuum step of a blank, which is the same stack with a layer of HfO₂, less this stack's.", "check_against_measurements": "This method missed its check: for six elements, differences between mean shifts were 0.32 V off, where 0.25 was allowed and predicting no change gives 0.44. That supports a large change's direction, and not its size. The other quantities are unchecked.", "limits": "There is no silicon channel, gate metal or fixed charge, and the layer was put at the interface by hand. The potentials have no explicit long-range electrostatics. PET-MAD's energies favour large dipoles more than r²SCAN's do, so it probably exaggerates differences between layers. The slab's free faces can set its gap. The melt's height is fixed by an assumed volume for each oxide, which the added thickness mostly repeats.", "note": "This is one small glass. Its step scatters from glass to glass by 0.6 to 1.2 V, depending on the layer, so only the mean of many is a prediction. A state's shares are as the DFT code divides it among the atoms, and another division would give other shares.", "zero_of_the_shifts": "The blank only adds HfO₂ to HfO₂, which should shift nothing, yet its vacuum step lies 0.26 ± 0.05 V from that of the stack with no layer, for an unknown cause. So the zero of these shifts is unsure by about that much, and those from the blank were mostly more negative than the measured ones.", "threshold_shift_of_all_cells_V": {"mean": -0.609, "standard_error": 0.068, "cells": 127, "mean_from_the_stack_with_no_layer": -0.345}, "r2SCAN": {"vacuum_step_hafnia_less_silica_eV": -2.165, "slab_gap_eV": 3.767, "highest_filled_state_shares": {"O": 0.95, "Si": 0.02, "Hf": 0.01, "La": 0.02, "B": 0.0}, "lowest_empty_state_shares": {"O": 0.41, "Si": 0.0, "Hf": 0.59, "La": 0.0, "B": 0.0}, "threshold_shift_V": 0.777, "largest_force_left_eV_per_angstrom": 0.097, "dopants": {"B": {"effective_coordination_number": 2.98, "oxygen_bond_angstrom": 1.377, "share_of_its_oxygens_on_Si": 0.17, "share_of_its_oxygens_on_Hf": 0.5}, "La": {"effective_coordination_number": 4.66, "oxygen_bond_angstrom": 2.394, "share_of_its_oxygens_on_Si": 0.45, "share_of_its_oxygens_on_Hf": 0.59}}, "Si_O_Si_bridges": 41, "oxygens_on_one_Si": 14, "O_O_bonds": 0}, "structure_from_the_learned_potentials": {"cell_angstrom": [10.5, 10.5, 29.0], "elements": "O O O Si O O Si Si O O O O O O Si O O Si Si O O O Si O O Si Si Si Si O O O Si Si O O O O O O O O O Si O Si O O O O O O Si Si Si O Si O Si O Si O O Si O Si Si O O O O O O O Hf O O O Hf O O O Hf O O O O Hf Hf Hf O Hf Hf Hf O Hf Hf O Hf O Hf Hf O O O Hf Hf O O O O O Hf O O O Hf O O O Hf Hf O Hf O Hf Hf O O O O O O O O O Hf O O O O O O O La La La O O La La B O O O La O O O O O B O O", "tags": "00101011101100111000011000001111010101111000110011001100011111110000110021212221121112122211212111211121221221111212221222212111111222112222121211111111111111111111", "positions_angstrom": [[1.993, 1.491, 8.781], [4.124, 2.274, 7.384], [2.631, 6.772, 11.142], [9.264, 4.665, 5.86], [8.657, 9.676, 10.379], [5.684, 2.677, 5.353], [4.67, 9.726, 9.469], [3.858, 3.873, 11.092], [7.97, 1.482, 9.848], [8.797, 4.752, 7.414], [7.423, 8.665, 12.297], [9.715, 2.486, 11.805], [2.145, 7.383, 7.844], [10.11, 0.345, 8.536], [6.529, 4.95, 10.7], [0.873, 5.711, 9.626], [3.635, 3.478, 9.567], [0.971, 0.713, 7.773], [4.201, 2.12, 5.778], [4.209, 0.537, 5.416], [8.827, 8.846, 5.869], [2.48, 1.146, 11.769], [8.598, 0.159, 9.115], [0.707, 1.694, 6.491], [6.186, 9.282, 5.849], [2.077, 8.446, 6.611], [9.853, 7.606, 6.179], [4.667, 9.713, 6.237], [4.073, 1.089, 11.698], [5.029, 7.702, 12.271], [7.277, 3.665, 11.489], [6.624, 4.598, 9.11], [0.854, 7.152, 8.809], [8.512, 2.713, 10.801], [7.365, 2.613, 7.483], [4.978, 5.01, 11.172], [4.688, 10.034, 7.825], [3.291, 9.102, 10.084], [0.403, 5.754, 12.305], [10.216, 4.47, 14.479], [1.912, 8.794, 12.514], [10.065, 7.369, 7.805], [2.804, 2.816, 5.205], [7.881, 3.848, 8.401], [4.737, 0.656, 10.262], [5.282, 7.986, 16.419], [1.689, 9.894, 7.216], [1.978, 3.761, 7.482], [9.273, 10.043, 15.355], [7.047, 6.45, 10.997], [3.549, 8.567, 5.936], [7.71, 10.076, 7.873], [2.167, 8.344, 10.981], [1.514, 5.615, 11.131], [2.926, 2.761, 8.351], [8.186, 3.61, 5.186], [1.425, 3.113, 6.097], [5.883, 8.74, 9.987], [8.352, 9.968, 11.963], [9.812, 9.909, 12.685], [6.321, 7.896, 11.356], [7.605, 0.816, 12.46], [4.807, 0.388, 12.959], [0.449, 5.85, 13.934], [9.304, 6.249, 5.443], [7.235, 2.443, 5.861], [7.643, 9.903, 6.262], [7.726, 0.898, 5.57], [8.983, 3.67, 9.576], [2.34, 4.253, 11.599], [0.268, 4.088, 5.526], [0.856, 7.983, 5.628], [8.312, 4.775, 23.761], [9.483, 8.328, 20.127], [1.767, 3.023, 23.385], [5.383, 9.334, 17.274], [8.309, 1.276, 23.757], [0.296, 10.024, 22.0], [9.682, 8.273, 22.286], [1.91, 5.878, 14.567], [3.47, 6.384, 18.368], [0.294, 3.025, 21.998], [5.442, 6.666, 19.282], [10.095, 7.182, 14.402], [8.943, 7.12, 17.597], [3.019, 10.03, 21.802], [4.121, 8.138, 20.175], [1.768, 10.024, 23.387], [1.768, 6.522, 23.381], [7.019, 6.523, 23.389], [0.426, 1.452, 17.31], [3.397, 3.078, 19.588], [4.434, 8.275, 22.283], [2.777, 10.4, 19.777], [3.062, 8.276, 23.753], [7.924, 9.81, 19.721], [8.796, 6.397, 19.546], [6.932, 8.057, 19.621], [7.015, 3.023, 23.386], [4.507, 3.492, 15.066], [0.082, 2.643, 19.06], [10.481, 8.477, 18.064], [0.619, 1.274, 23.813], [7.039, 5.392, 19.35], [3.062, 4.773, 23.751], [9.682, 1.274, 22.286], [8.868, 1.106, 16.569], [5.871, 8.277, 23.814], [5.544, 3.022, 21.995], [1.672, 1.494, 19.828], [9.394, 1.368, 20.192], [6.711, 0.735, 19.003], [1.966, 0.632, 16.369], [3.021, 6.525, 21.797], [6.87, 1.268, 16.198], [5.547, 6.525, 21.999], [4.429, 1.273, 22.286], [0.621, 4.776, 23.811], [9.555, 4.557, 20.08], [8.27, 10.024, 21.802], [7.017, 10.024, 23.385], [9.68, 4.774, 22.286], [8.312, 8.274, 23.759], [5.325, 0.855, 17.463], [0.621, 8.271, 23.812], [2.289, 6.924, 19.78], [0.173, 9.222, 14.284], [9.187, 2.39, 14.927], [4.77, 2.766, 18.146], [0.517, 6.6, 18.911], [4.399, 4.8, 20.187], [8.269, 6.524, 21.803], [0.296, 6.523, 21.992], [5.87, 4.774, 23.81], [2.303, 2.632, 15.503], [1.606, 8.801, 19.368], [4.433, 4.773, 22.281], [5.868, 1.273, 23.812], [3.015, 3.019, 21.798], [3.061, 1.275, 23.761], [1.799, 3.82, 18.695], [8.266, 3.027, 21.801], [1.056, 9.177, 16.527], [5.548, 10.025, 21.993], [6.447, 2.117, 13.854], [3.23, 5.257, 16.261], [7.931, 6.669, 15.541], [4.274, 1.244, 20.228], [6.254, 8.072, 15.115], [3.966, 8.854, 13.747], [7.267, 3.038, 19.617], [3.676, 2.471, 15.366], [1.581, 0.168, 14.448], [9.054, 9.979, 18.064], [3.268, 0.262, 17.874], [0.958, 2.123, 13.084], [4.521, 2.678, 11.967], [0.853, 8.273, 10.001], [4.106, 1.168, 15.665], [8.846, 2.738, 17.937], [5.848, 6.682, 17.267], [9.038, 3.754, 14.768], [3.828, 7.574, 15.819], [7.837, 4.374, 14.825]]}, "structure_after_r2SCAN": {"cell_angstrom": [10.5, 10.5, 29.0], "elements": "O O O Si O O Si Si O O O O O O Si O O Si Si O O O Si O O Si Si Si Si O O O Si Si O O O O O O O O O Si O Si O O O O O O Si Si Si O Si O Si O Si O O Si O Si Si O O O O O O O Hf O O O Hf O O O Hf O O O O Hf Hf Hf O Hf Hf Hf O Hf Hf O Hf O Hf Hf O O O Hf Hf O O O O O Hf O O O Hf O O O Hf Hf O Hf O Hf Hf O O O O O O O O O Hf O O O O O O O La La La O O La La B O O O La O O O O O B O O", "tags": "00101011101100111000011000001111010101111000110011001100011111110000110021212221121112122211212111211121221221111212221222212111111222112222121211111111111111111111", "positions_angstrom": [[1.993, 1.491, 8.781], [4.124, 2.274, 7.384], [2.643, 6.688, 11.09], [9.264, 4.665, 5.86], [8.664, 9.616, 10.319], [5.684, 2.677, 5.353], [4.698, 9.693, 9.445], [3.863, 3.836, 11.084], [7.976, 1.458, 9.844], [8.797, 4.752, 7.414], [7.452, 8.581, 12.243], [9.714, 2.487, 11.794], [2.145, 7.383, 7.844], [10.11, 0.345, 8.536], [6.522, 4.903, 10.691], [0.863, 5.684, 9.573], [3.658, 3.484, 9.55], [0.971, 0.713, 7.773], [4.201, 2.12, 5.778], [4.209, 0.537, 5.416], [8.827, 8.846, 5.869], [2.505, 1.019, 11.707], [8.603, 0.146, 9.099], [0.707, 1.694, 6.491], [6.186, 9.282, 5.849], [2.077, 8.446, 6.611], [9.853, 7.606, 6.179], [4.667, 9.713, 6.237], [4.096, 1.028, 11.64], [5.033, 7.654, 12.17], [7.271, 3.618, 11.476], [6.604, 4.562, 9.104], [0.854, 7.152, 8.809], [8.517, 2.69, 10.782], [7.365, 2.613, 7.483], [4.985, 4.965, 11.208], [4.688, 10.034, 7.825], [3.338, 9.051, 10.101], [0.37, 5.671, 12.213], [10.187, 4.37, 14.402], [1.944, 8.655, 12.521], [10.065, 7.369, 7.805], [2.804, 2.816, 5.205], [7.881, 3.848, 8.401], [4.772, 0.633, 10.208], [5.367, 7.742, 16.273], [1.689, 9.894, 7.216], [1.978, 3.761, 7.482], [9.379, 9.878, 15.211], [7.063, 6.399, 10.947], [3.549, 8.567, 5.936], [7.71, 10.076, 7.873], [2.213, 8.269, 10.965], [1.508, 5.547, 11.065], [2.926, 2.761, 8.351], [8.186, 3.61, 5.186], [1.425, 3.113, 6.097], [5.922, 8.704, 9.926], [8.395, 9.869, 11.907], [9.875, 9.79, 12.578], [6.345, 7.848, 11.284], [7.678, 0.718, 12.416], [4.859, 0.309, 12.867], [0.466, 5.707, 13.836], [9.304, 6.249, 5.443], [7.235, 2.443, 5.861], [7.643, 9.903, 6.262], [7.726, 0.898, 5.57], [8.984, 3.658, 9.57], [2.33, 4.19, 11.564], [0.268, 4.088, 5.526], [0.856, 7.983, 5.628], [8.412, 4.482, 23.59], [9.615, 8.042, 19.952], [1.868, 2.729, 23.214], [5.411, 9.076, 17.156], [8.409, 0.982, 23.586], [0.396, 9.73, 21.829], [9.782, 7.979, 22.116], [1.937, 5.642, 14.424], [3.612, 6.101, 18.204], [0.394, 2.731, 21.827], [5.585, 6.415, 19.104], [10.173, 7.054, 14.337], [9.071, 6.852, 17.422], [3.119, 9.737, 21.631], [4.235, 7.843, 20.021], [1.868, 9.73, 23.216], [1.868, 6.228, 23.21], [7.119, 6.23, 23.218], [0.496, 1.242, 17.187], [3.494, 2.795, 19.429], [4.534, 7.982, 22.113], [2.847, 10.144, 19.618], [3.162, 7.982, 23.582], [8.074, 9.561, 19.541], [8.928, 6.128, 19.356], [7.064, 7.803, 19.44], [7.115, 2.729, 23.215], [4.605, 3.28, 14.982], [0.162, 2.401, 18.924], [10.61, 8.209, 17.868], [0.719, 0.981, 23.642], [7.163, 5.135, 19.168], [3.162, 4.479, 23.581], [9.782, 0.98, 22.115], [8.944, 0.879, 16.425], [5.971, 7.984, 23.643], [5.644, 2.729, 21.825], [1.746, 1.232, 19.702], [9.476, 1.057, 20.021], [6.831, 0.452, 18.825], [2.037, 0.452, 16.248], [3.121, 6.232, 21.627], [6.945, 1.034, 16.059], [5.647, 6.232, 21.828], [4.53, 0.979, 22.115], [0.721, 4.483, 23.64], [9.682, 4.282, 19.92], [8.37, 9.73, 21.632], [7.117, 9.73, 23.215], [9.78, 4.48, 22.115], [8.412, 7.98, 23.588], [5.418, 0.596, 17.318], [0.721, 7.977, 23.641], [2.419, 6.646, 19.597], [0.297, 9.073, 14.12], [9.287, 2.229, 14.852], [4.904, 2.501, 18.023], [0.664, 6.32, 18.707], [4.51, 4.496, 20.028], [8.369, 6.23, 21.632], [0.397, 6.229, 21.821], [5.97, 4.48, 23.64], [2.404, 2.474, 15.442], [1.735, 8.528, 19.156], [4.533, 4.48, 22.111], [5.968, 0.979, 23.641], [3.115, 2.726, 21.628], [3.161, 0.982, 23.591], [1.901, 3.554, 18.547], [8.366, 2.734, 21.631], [1.179, 8.974, 16.351], [5.648, 9.731, 21.822], [6.508, 2.031, 13.773], [3.266, 5.011, 16.097], [8.008, 6.456, 15.367], [4.377, 0.95, 20.066], [6.34, 7.901, 14.982], [4.061, 8.792, 13.706], [7.322, 2.78, 19.441], [3.764, 2.263, 15.272], [1.626, 0.079, 14.33], [9.203, 9.711, 17.894], [3.34, 0.07, 17.74], [0.989, 2.022, 12.996], [4.494, 2.618, 11.947], [0.878, 8.249, 10.016], [4.174, 0.95, 15.532], [8.918, 2.52, 17.817], [5.984, 6.453, 17.096], [9.064, 3.572, 14.673], [3.921, 7.329, 15.673], [7.831, 4.133, 14.717]]}, "run_times": ["melt and quench of 2 cells with the learned potential PET-MAD, 64 runs (164 atoms): 2,073 to 5,187 s each on 4 vCPUs (AMD EPYC, Intel Xeon).", "r²SCAN relaxation, 127 runs (164 atoms): 141 to 1,256 s each on 16 vCPUs (AMD EPYC, Intel Xeon).", "HSE06 single point, 4 runs (164 atoms): 614 to 1,033 s each on 16 vCPUs (Intel Xeon)."]}